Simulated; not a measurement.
{"formula": "Ca2Ni3ZnGe4", "space_group": "P-4m2", "property": "optical response and colour of a metal", "method": {"name": "r²SCAN", "program": "dft", "known_error": "In our tests on 21 metals, its reflectance near 633 nm missed the measured one by 4 percentage points in the median, but by 19 to 28 in copper, TiN and AuAl₂, and in an earlier test by 38 in VN."}, "notes": ["The spectrum is that of independent particles, without local fields or spin–orbit coupling. The free electrons' damping isn't calculated, but taken as 0.1 eV. The transitions between bands are smeared by 0.1 eV, and their lifetimes, which would smooth peaks and dips, are left out.", "A reflectance is a flat surface's at normal incidence, and the colour is that of its mirror reflection in daylight. They and ε are means over polarisations. The film is free-standing and has that mean ε, and the sunlight is AM1.5G. The sphere is far smaller than the wavelength, and a value for a range is a mean over photon energy. The dip is the lowest clear local minimum from 390 to 750 nm, and its place is only rough.", "The lowest plasmon is taken as the first energy at which ε₁ rises through zero with an ε₂ under 2, or under 5 if that zero is sharp. The strongest peak of energy loss can lie far higher. Over 8 eV ε₁ often grazes zero, so the plasmon can be many eV wide, and another zero could have counted. Its energy hasn't been tested against measurement."], "values": {"unscreened_plasma_energy_of_free_electrons_eV": 5.06, "least_unscreened_plasma_energy_over_polarisations_eV": 4.1, "polarisation_of_plasmon_and_onset": "across c", "lowest_plasmon_eV": 15.32, "interband_onset_eV": null, "reflectance_percent": {"450 nm": 36, "550 nm": 51, "633 nm": 57, "650 nm": 58}, "permittivity_at_633_nm": {"ε1": -5.7, "ε2": 11}, "dip_in_reflectance": {"wavelength_nm": 410, "reflectance_percent": 33}, "interband_ε2": {"0.5 eV": 66, "0.75 eV": 37, "1 eV": 29, "1.25 eV": 20, "1.5 eV": 16, "2 eV": 11, "3 eV": 7.6, "5 eV": 7.8}, "plasmonic_quality_−ε1/ε2_at_633_nm": 0.51, "colour_CIELAB": {"L*": 77, "a*": 2, "b*": 16, "C*": 16}, "sunlight_absorbed_by_an_opaque_piece_percent": 38, "daylight_through_a_10_nm_film_percent": 43, "width_of_hyperbolic_range_eV": 0.0, "absorption_of_a_small_sphere_in_water_um2_per_um3": {"400 to 700 nm": 26, "700 to 1350 nm": 5.8}, "mean_interband_ε2_from_800_to_2500_nm": 31}, "structure": {"cell": {"a": 4.096, "c": 9.913}, "sites": [["Ca", "2g", 0, 0.5, 0.2531], ["Ni", "1a", 0, 0, 0], ["Ni", "2g", 0, 0.5, 0.621], ["Zn", "1b", 0.5, 0.5, 0], ["Ge", "1c", 0.5, 0.5, 0.5], ["Ge", "1d", 0, 0, 0.5], ["Ge", "2g", 0, 0.5, 0.8587]], "relaxed_in": "r²SCAN", "starting_structure": "a calculated one from the Alexandria database"}, "ground_state": {"method": "r²SCAN", "program": "dft", "energy_above_hull_meV_per_atom": 21, "magnetic_order": "none"}, "notes_on_the_results": {"notes": ["The free electrons' plasma energy is 5.06 eV (5.5 across c and 4.1 along c). The plasmon is given for light polarised across c, where the crystal conducts best. That polarisation's ε₁ first rises through zero at 2.52 eV, but with an ε₂ of 7.9 that is too damped to count as a plasmon. The lowest zero that is sharp, or has little loss, is the plasmon at 15.32 eV.", "Up to 8 eV, the mean ε₂ of the transitions between bands has a local peak of 10 at 4.4 eV. For light polarised across c, the ε₂ of the transitions between bands is already over 1 at 0.3 eV, the lowest energy that is looked at, so no onset is given. A clear window, in which it stays under 1 just above the plasmon, is looked for only where the plasmon lies under 5 eV.", "At 633 nm, depending on the polarisation, it reflects 54% across c and 63% along c, a contrast of 9 points.", "Between 0.5 and 5 eV, a small sphere of it in water absorbs with its most prominent peak at 2.47 eV, where its cross-section for each volume is 32 μm² per μm³ and ε is −3.1 + 6.9i for the polarisation that absorbs most. By 5 eV that cross-section has risen further, to 64. The sphere's plasmon needs ε₁ near −3.5 and a small ε₂.", "From 4.14 eV to 4.49 eV, ε₁ is negative for one polarisation and positive for another, and that is the widest of several such stretches. But to count as hyperbolic it has to be larger in size than ε₂ in both, and no such range is 0.05 eV wide. Within that stretch it comes nearest at 4.32 eV, where ε is 2.1 + 11i across c and −1.3 + 8.8i along c."]}, "run_times": {"this_property": ["r²SCAN single point with independent-particle optics (10 atoms, 384 k-points, 192-point k-mesh for the optics, 149 bands, k·p interpolation between the k-points): 1.9 min on 4 vCPUs (AMD EPYC)."]}}